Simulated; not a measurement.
{"formula": "BiSb3Te3S3", "space_group": "Cm", "property": "refractive index and optical absorption", "method": {"name": "r²SCAN with spin–orbit coupling, by independent particles, with the shift that would give HSE06's gap without the coupling, and without excitons, local fields or phonons", "program": "dft"}, "notes": ["Optical spectrum by independent particles, in the DFT code with r²SCAN and spin–orbit coupling, on the structure that r²SCAN+rVV10 relaxed, without excitons, local fields or phonons. Each transition is smeared by 0.1 eV, which limits how well an onset is placed.", "The remaining notes are on the crystal's structure and ground state.", "The ground state's two gaps alone don't show whether spin–orbit coupling has inverted the bands.", "Without spin–orbit coupling, the gap in r²SCAN+rVV10 of a compound of Pb, Bi or Po can be far wider than the real one, as it is in PbTe and Bi₂Te₃.", "With spin–orbit coupling a gap in r²SCAN+rVV10 is usually too narrow, unless the bands are inverted, so it needn't be nearer the real one than the gap without."], "caution": "Some of these results are doubtful; see the notes after them.", "values": {"refractive_index_at_589_nm": null, "onset_of_direct_absorption_at_1_per_μm_eV": null}, "structure": {"cell": {"a": 20.288, "b": 4.116, "c": 7.189, "beta": 97.54}, "sites": [["Bi", "2a", 0, 0, 0], ["Sb", "2a", 0.1739, 0, 0.3884], ["Sb", "2a", 0.4909, 0, 0.5049], ["Sb", "2a", 0.6637, 0, 0.9106], ["Te", "2a", 0.4063, 0, 0.7968], ["Te", "2a", 0.757, 0, 0.5866], ["Te", "2a", 0.9064, 0, 0.3058], ["S", "2a", 0.0842, 0, 0.715], ["S", "2a", 0.2341, 0, 0.0977], ["S", "2a", 0.5848, 0, 0.1845]], "relaxed_in": "r²SCAN+rVV10", "starting_structure": "a calculated one, made by putting other elements into a structure from the Materials Project or the Crystallography Open Database and relaxing it with the learned potential PET-OMat"}, "ground_state": {"method": "r²SCAN+rVV10", "program": "dft", "energy_above_hull_meV_per_atom": 31, "magnetic_order": "none"}, "notes_on_the_results": {"notes": ["Since the unshifted direct gap with the coupling is so narrow, none of the figures in these notes is given as a value.", "Every transition is moved up by 0.19 eV, which without the coupling would make the least direct gap 0.55 eV, as in HSE06. The coupling narrows r²SCAN's least direct gap by 0.23 eV, to 0.12 eV, which the shift makes 0.31 eV. It narrows r²SCAN's band gap by 0.24 eV, and the same change turns the 0.55 eV in HSE06 into 0.31 eV.", "Averaged over polarisations, absorption reaches 1 per μm (10⁴ cm⁻¹) at 0.31 eV, which is at the band gap of 0.31 eV, and 10 per μm at 1.23 eV. At 589 nm (2.10 eV) it is 54 per μm.", "The polarisations' onsets lie close together: their spread, from where one reaches 1 per μm to where all do, is 0.01 eV.", "Up to 7 eV, the mean ε₂ has a peak of 28 at 2.6 eV.", "With the ions held, the mean permittivity is 24.26 in the static limit, for a long-wave index of 4.93 and a birefringence of 0.933. At 589 nm the mean refractive index is 5.13 (4.88 at 26° from c, 5.34 along b and 5.21 at 34° from a), with a birefringence of 0.468. That photon's energy lies above the direct gap, so the index there is the real part of a complex one, and can change fast with the wavelength. The mean index doesn't rise from 656 nm to 486, where it is 5.35 and 4.47, so it has no Abbe number.", "Sunlight (AM1.5G) offers 68.8 mA/cm² above the band gap of 0.31 eV, of which a film 500 nm thick on a mirror, with no reflection at its front, absorbs 63.7. With only the radiative loss of a perfect absorber with that gap, the film's efficiency would be 5.1%.", "Without the coupling, by the same functional and shift, absorption would reach 1 per μm at 1.06 eV, which is 0.51 eV above its band gap of 0.55 eV; the spread between polarisations would be 0.43 eV; at 589 nm the absorption would be 51 per μm and the index 5.78; the film's efficiency would be 12.5%.", "Local fields would lower the index and the absorption most for light polarised perpendicular to its layers. The shift exceeds the unshifted direct gap with the coupling, so the strength of the absorption near the edge is uncertain. The coupling could be strong enough here to have inverted the bands, which this crystal's symmetry wouldn't show. If it has, this isn't an ordinary insulator's spectrum. With the coupling the unshifted direct gap is under 0.15 eV. In this sum one k-point at so narrow a gap stands for its whole cell of the mesh, or is missed, so the absorption near the edge and the permittivity can be out several times over.", "The remaining notes are on the crystal's structure and ground state.", "The crystal's relaxation moved far from the starting structure."], "on_the_method": {"known_error": "Our tests don't cover a spectrum that fails its checks."}}, "run_times": {"this_property": ["r²SCAN single point, 2 runs (10 atoms): 13 s (36 k-points) and 34 s (144 k-points) on 4 vCPUs.", "r²SCAN single point with band energies (10 atoms, 100 k-points, bands at 127 k-points): 41 s on 4 vCPUs (AMD EPYC 9R45).", "r²SCAN single point with band energies (10 atoms, 100 k-points, bands at 5 k-points): 3 s on one H100 GPU.", "HSE06 single point with band energies (10 atoms, 64 k-points, bands at 4 k-points): 41 s on 16 vCPUs (AMD EPYC).", "r²SCAN+SOC single point with band energies (10 atoms, 60 k-points, with a search for the band edges over many further k-points): 28 s on 16 vCPUs (AMD EPYC).", "r²SCAN+SOC ground state and band symmetries (10 atoms, 144 k-points): 1.8 min on 16 vCPUs (AMD EPYC).", "r²SCAN+SOC single point with independent-particle optics (10 atoms, 135 k-points, 1,080-point k-mesh for the optics, 106 empty bands): 43 min on 16 vCPUs (AMD EPYC).", "r²SCAN single point with independent-particle optics (10 atoms, 135 k-points, 1,080-point k-mesh for the optics, 53 empty bands): 3.4 min on 16 vCPUs (AMD EPYC).", "r²SCAN single point with independent-particle optics (10 atoms, 135 k-points, 53 empty bands): 20 min on 4 vCPUs (AMD EPYC).", "Together these used 15 vCPU-hours and 3 s of an H100."]}}